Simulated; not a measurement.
{"formula": "Al", "space_group": "P6_3/mmc", "property": "electric field gradients and quadrupole couplings", "method": {"name": "r²SCAN", "program": "dft", "known_error": "In our tests on 74 crystals, 83 quadrupole couplings of various elements lay typically 10% from the measured ones, and within 25% four times in five, though small ones can be far off."}, "notes": ["The gradients are for atoms at rest. Vzz is the tensor's principal value of largest size. A coupling is the size of eQVzz/h, for the isotope's tabulated quadrupole moment Q (Stone, IAEA, INDC(NDS)-0833, 2021). A site's number counts its element's sites in the structure's order.", "The remaining notes are on the crystal's structure and ground state.", "A crystal with this formula and space group has been made, but this one began from another, predicted structure, and needn't have the same arrangement of atoms."], "caution": "The crystal's structure or ground state is in some doubt; see the notes after the results.", "values": {"sites": {"Al1": {"Vzz_1e21_V_per_m2": 0.18, "asymmetry": 0.0, "Vzz_axis": "along c", "isotope": "27Al", "quadrupole_coupling_size_MHz": 0.632, "highest_NQR_line_MHz": 0.19}, "Al2": {"Vzz_1e21_V_per_m2": -0.09, "asymmetry": 0.0, "Vzz_axis": "along c", "isotope": "27Al", "quadrupole_coupling_size_MHz": 0.324, "highest_NQR_line_MHz": 0.097}}}, "structure": {"cell": {"a": 2.824, "c": 9.253}, "sites": [["Al", "2a", 0, 0, 0], ["Al", "2c", "1/3", "2/3", 0.25]], "relaxed_in": "r²SCAN", "starting_structure": "a calculated one from the Alexandria database"}, "ground_state": {"method": "r²SCAN", "program": "dft", "energy_above_hull_meV_per_atom": 16, "magnetic_order": "none"}, "notes_on_the_results": {"notes": ["By Löwdin's projections, Al1's p orbital along the axis of Vzz holds 0.67 electrons, and the two across it 0.68 each on average; Al2's p orbital along the axis of Vzz holds 0.69 electrons, and the two across it 0.69 each on average. These counts move charge from anions to cations, so they compare only between sites with like neighbours, and to about 0.03 electron. In our tests an imbalance of under 0.2 electron followed the gradient poorly.", "The remaining notes are on the crystal's structure and ground state.", "Another structure of this formula, a measured one (COD 9012002) in space group Fm-3m, lies 15 meV per atom below the crystal."]}, "run_times": {"this_property": ["r²SCAN single point with electric field gradients (4 atoms, 18,252 k-points): 6 s on 16 vCPUs (AMD EPYC).", "r²SCAN single point with electric field gradients (4 atoms, 7,569 k-points): 7 s on 4 vCPUs (AMD EPYC).", "r²SCAN single point (4 atoms, 4,232 k-points): 6 s on 4 vCPUs (AMD EPYC).", "Together these used 2.5 vCPU-minutes."]}}